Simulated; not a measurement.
{"formula": "Sr2PdAgIn4", "space_group": "Amm2", "property": "optical response and colour of a metal", "method": {"name": "r²SCAN", "program": "dft", "known_error": "In our tests on 21 metals, its reflectance near 633 nm missed the measured one by 4 percentage points in the median, but by 19 to 28 in copper, TiN and AuAl₂, and in an earlier test by 38 in VN."}, "notes": ["The spectrum is that of independent particles, without local fields or spin–orbit coupling. The free electrons' damping isn't calculated, but taken as 0.1 eV. The transitions between bands are smeared by 0.1 eV, and their lifetimes, which would smooth peaks and dips, are left out.", "A reflectance is a flat surface's at normal incidence, and the colour is that of its mirror reflection in daylight. They and ε are means over polarisations. The film is free-standing and has that mean ε, and the sunlight is AM1.5G. The sphere is far smaller than the wavelength, and a value for a range is a mean over photon energy. The dip is the lowest clear local minimum from 390 to 750 nm, and its place is only rough.", "The lowest plasmon is taken as the first energy at which ε₁ rises through zero with an ε₂ under 2, or under 5 if that zero is sharp. The strongest peak of energy loss can lie far higher. Over 8 eV ε₁ often grazes zero, so the plasmon can be many eV wide, and another zero could have counted. Its energy hasn't been tested against measurement."], "values": {"unscreened_plasma_energy_of_free_electrons_eV": 4.24, "least_unscreened_plasma_energy_over_polarisations_eV": 3.95, "polarisation_of_plasmon_and_onset": "along b", "lowest_plasmon_eV": 11.06, "interband_onset_eV": null, "reflectance_percent": {"450 nm": 56, "550 nm": 57, "633 nm": 54, "650 nm": 53}, "permittivity_at_633_nm": {"ε1": -1.1, "ε2": 18}, "dip_in_reflectance": {"wavelength_nm": 670, "reflectance_percent": 53}, "interband_ε2": {"0.5 eV": 47, "0.75 eV": 40, "1 eV": 33, "1.25 eV": 27, "1.5 eV": 20, "2 eV": 18, "3 eV": 12, "5 eV": 3.8}, "plasmonic_quality_−ε1/ε2_at_633_nm": 0.06, "colour_CIELAB": {"L*": 80, "a*": -2, "b*": 0, "C*": 2}, "sunlight_absorbed_by_an_opaque_piece_percent": 39, "daylight_through_a_10_nm_film_percent": 24, "width_of_hyperbolic_range_eV": 0.0, "absorption_of_a_small_sphere_in_water_um2_per_um3": {"400 to 700 nm": 17, "700 to 1350 nm": 6.2}, "mean_interband_ε2_from_800_to_2500_nm": 33}, "structure": {"cell": {"a": 7.871, "b": 4.626, "c": 11.184}, "sites": [["Sr", "2a", 0, 0, 0], ["Sr", "2b", 0.5, 0, 0.1272], ["Pd", "2a", 0, 0, 0.2792], ["Ag", "2b", 0.5, 0, 0.8433], ["In", "4c", 0.1904, 0, 0.7115], ["In", "4c", 0.2997, 0, 0.4135]], "relaxed_in": "r²SCAN", "starting_structure": "a calculated one from the Open Quantum Materials Database"}, "ground_state": {"method": "r²SCAN", "program": "dft", "energy_above_hull_meV_per_atom": 18, "magnetic_order": "none"}, "notes_on_the_results": {"notes": ["The free electrons' plasma energy is 4.24 eV (4.4 along a, 4.4 along b and 4.0 along c). The plasmon is given for light polarised along b, where the crystal conducts best. That polarisation's ε₁ first rises through zero at 1.64 eV, but with an ε₂ of 13 that is too damped to count as a plasmon. The lowest zero that is sharp, or has little loss, is the plasmon at 11.06 eV.", "For light polarised along b, the ε₂ of the transitions between bands is already over 1 at 0.3 eV, the lowest energy that is looked at, so no onset is given. A clear window, in which it stays under 1 just above the plasmon, is looked for only where the plasmon lies under 5 eV.", "At 633 nm, by axis, ε is −0.96 + 14i along a, 5.2 + 19i along b and −7.5 + 21i along c. Depending on the polarisation, it reflects 50% along a, 50% along b and 62% along c, a contrast of 13 points by the unrounded values.", "The absorption of a small sphere of it in water has no strong, clear peak between 0.5 and 5 eV, but rises to 132 μm² per μm³ by 5 eV. The sphere's plasmon needs ε₁ near −3.5 and a small ε₂.", "From 1.64 eV to 2.19 eV, ε₁ is negative for one polarisation and positive for another, and that is the widest of several such stretches. But to count as hyperbolic it has to be larger in size than ε₂ in both, and no such range is 0.05 eV wide. Within that stretch it comes nearest at 1.79 eV, where ε is −4.6 + 13i along a, 4.7 + 14i along b and −6.3 + 22i along c."]}, "run_times": {"this_property": ["r²SCAN single point with independent-particle optics (8 atoms, 288 k-points, 72 empty bands, k·p interpolation between the k-points): 58 min on 4 vCPUs (AMD EPYC)."]}}